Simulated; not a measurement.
{"formula": "RbYSi2O6", "space_group": "C2/c", "property": "band gap", "method": {"name": "HSE06, without phonons or spin–orbit coupling, but for the values that name the coupling", "program": "dft"}, "values": {"band_gap_eV": 6.82, "gap_type": "direct", "valence_top_at": "Γ", "conduction_bottom_at": "Γ", "least_direct_gap_eV": 6.82, "band_gap_with_spin_orbit_eV": 6.82}, "structure": {"cell": {"a": 10.26, "b": 9.922, "c": 5.44, "beta": 101.5}, "sites": [["Rb", "4e", 0, 0.1808, 0.25], ["Y", "4e", 0, 0.616, 0.25], ["Si", "8f", 0.2202, 0.0812, 0.7966], ["O", "8f", 0.1186, 0.4322, 0.1388], ["O", "8f", 0.1523, 0.2265, 0.7473], ["O", "8f", 0.168, 0.0084, 0.0354]], "relaxed_in": "r²SCAN", "starting_structure": "a calculated one from the Alexandria database"}, "ground_state": {"method": "r²SCAN", "program": "dft", "energy_above_hull_meV_per_atom": 22, "band_gap_eV": 5.75, "magnetic_order": "none"}, "notes_on_the_results": {"notes": ["Spin–orbit coupling doesn't change the gap in r²SCAN on this structure, and so is taken not to change HSE06's."], "on_the_method": {"known_error": "In our tests on 19 crystals other than halides to which it gave over 6 eV, HSE06 missed the measured gap, mostly an edge of absorption, by 0.65 eV on average, and was usually too narrow."}}, "run_times": {"this_property": ["HSE06 single point with band energies (20 atoms, 24 k-points, bands at 3 k-points): 26 s on 16 vCPUs (Intel Xeon).", "r²SCAN+SOC single point with band energies (20 atoms, 40 k-points, with a search for the band edges over many further k-points): 25 s on 16 vCPUs (Intel Xeon).", "Together these used 14 vCPU-minutes.", "Of these, the runs added for a study of the band edges with spin–orbit coupling (methods run: r²SCAN+SOC) used 6.7 vCPU-minutes.", "A calculation may also rest on runs that weren't added for it."]}}